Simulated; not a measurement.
{"formula": "S4Br2O15", "space_group": "P1", "property": "relaxed structure and formation energy", "method": {"name": "r²SCAN+rVV10", "program": "dft", "known_error": "On crystals of molecules or chains in our tests, it missed measured formation enthalpies by 0.07 eV per atom and volumes by 3% on average. Its competing phases and elements may have used any of our builds. Put on one zero, their energies agreed within 0.13 meV per atom in nine of ten, but about one magnetic run in fifty ended in another state."}, "notes": ["The hull is built from a list of measured and predicted phases of these elements, in the same method. Most of those were relaxed by a learned potential and then loosely by DFT, which in a few left the potential's cell as it was.", "A label such as S1 counts that element's sites, in the structure's order.", "Our list of phases has no other structure of this formula, so none was compared.", "The gap in r²SCAN+rVV10 is typically 20 to 30% too narrow, by our tests."], "structure": {"cell": {"a": 5.322, "b": 6.574, "c": 8.725, "alpha": 95.52, "beta": 94.21, "gamma": 108.46}, "sites": [["S", "1a", 0, 0, 0], ["S", "1a", 0.1665, 0.5193, 0.6301], ["S", "1a", 0.5753, 0.0433, 0.4188], ["S", "1a", 0.8228, 0.5541, 0.058], ["Br", "1a", 0.2985, 0.9935, 0.725], ["Br", "1a", 0.5236, 0.5792, 0.3347], ["O", "1a", 0.0525, 0.0742, 0.161], ["O", "1a", 0.0817, 0.5449, 0.0397], ["O", "1a", 0.1713, 0.532, 0.4603], ["O", "1a", 0.2528, 0.9613, 0.9455], ["O", "1a", 0.3022, 0.3819, 0.6886], ["O", "1a", 0.3203, 0.0164, 0.4914], ["O", "1a", 0.3949, 0.7574, 0.7107], ["O", "1a", 0.4775, 0.8257, 0.2846], ["O", "1a", 0.5836, 0.3827, 0.0082], ["O", "1a", 0.6171, 0.2109, 0.3204], ["O", "1a", 0.7884, 0.0284, 0.5205], ["O", "1a", 0.7801, 0.7534, 0.9782], ["O", "1a", 0.84, 0.6353, 0.2377], ["O", "1a", 0.8834, 0.1002, 0.8912], ["O", "1a", 0.9132, 0.5159, 0.6755]], "relaxed_in": "r²SCAN+rVV10", "before_relaxation": {"source": "a guess, made by putting other elements into another crystal's structure, and relaxing or resizing it with learned potentials", "space_group": "P1", "cell": {"a": 5.601, "b": 6.815, "c": 9.247, "alpha": 95.12, "beta": 94.09, "gamma": 108.35}, "sites": [["S", "1a", 0, 0, 0], ["S", "1a", 0.1746, 0.5196, 0.6329], ["S", "1a", 0.5705, 0.0456, 0.4373], ["S", "1a", 0.8244, 0.5709, 0.0735], ["Br", "1a", 0.2863, 0.975, 0.7289], ["Br", "1a", 0.5493, 0.6069, 0.3409], ["O", "1a", 0.0598, 0.0771, 0.1504], ["O", "1a", 0.0706, 0.5595, 0.0613], ["O", "1a", 0.2078, 0.5493, 0.4788], ["O", "1a", 0.2335, 0.9599, 0.9429], ["O", "1a", 0.295, 0.3838, 0.6927], ["O", "1a", 0.329, 0.0135, 0.5071], ["O", "1a", 0.3835, 0.7529, 0.7247], ["O", "1a", 0.4823, 0.8383, 0.304], ["O", "1a", 0.5982, 0.4046, 0.029], ["O", "1a", 0.6075, 0.2103, 0.3464], ["O", "1a", 0.7754, 0.0272, 0.5296], ["O", "1a", 0.7873, 0.7589, 0.9921], ["O", "1a", 0.8401, 0.6541, 0.2444], ["O", "1a", 0.8739, 0.0886, 0.8992], ["O", "1a", 0.9289, 0.5144, 0.6686]]}}, "values": {"formation_energy_eV_per_atom": -0.86, "energy_above_hull_meV_per_atom": 37, "cohesive_energy_eV_per_atom": 3.62, "band_gap_eV": 2.91, "gap_is_direct": true, "least_direct_gap_eV": 2.91, "density_g_per_cm3": 3.06, "volume_Å3_per_atom": 13.64, "magnetic_order": "none", "dimensions_of_bonding": 1, "is_polar": true, "nearest_neighbours_Å": {"S–O": 1.41, "Br–O": 1.78}, "neighbours": {"S1 and S3": "4 O at 1.42 to 1.67 Å", "S2": "4 O (2 at 1.43, 1 at 1.49 and 1 at 1.70 Å)", "S4": "4 O (2 at 1.41 to 1.42 and 2 at 1.59 to 1.61 Å, the nearest two 125° apart)", "Br1": "3 O (1 at 1.78, 1 at 1.98 and 1 at 2.07 Å)", "Br2": "3 O (1 at 1.80, 1 at 1.89 and 1 at 2.19 Å, the nearest two 92° apart)", "O1, O2, O5, O9, O10, O11, O14 and O15": "1 S at 1.41 to 1.43 Å", "O3, O4 and O6": "1 S at 1.49 to 1.55 Å and 1 Br at 1.98 to 2.19 Å (S–O–Br 115 to 126°)", "O7, O8 and O13": "1 S at 1.59 to 1.70 Å and 1 Br at 1.78 to 1.89 Å (S–O–Br 118 to 119°)", "O12": "2 S at 1.61 and 1.66 Å (124° apart)"}, "lowest_mixture_of_other_formulas": [{"formula": "SO3", "space_group": "P2_1/c", "share_of_atoms": 0.762, "formation_energy_eV_per_atom": -1.164, "structure_is_from": "the Materials Project"}, {"formula": "O2", "space_group": "C2/m", "share_of_atoms": 0.143, "formation_energy_eV_per_atom": -0.068, "structure_is_from": "the Materials Project"}, {"formula": "Br2", "share_of_atoms": 0.095}], "energy_above_that_mixture_meV_per_atom": 37}, "notes_on_the_results": {"notes": ["DFT reaches this structure both by itself and after a learned potential has taken the relaxation's first steps. No distortion of lower symmetry was looked for, except any that an order of spins or orbitals brings, so the crystal may be unstable against one.", "Through their 4 O, S1 and S4 each share corners with 1 S (S–O–S 124°) and 1 Br. Through their 4 O, S2 and S3 each share corners with 2 Br. Through its 3 O, each Br shares corners with 3 S.", "The strongest bonds, judged by their lengths, form chains, and the shortest contact between those is Br–O at 2.60 Å.", "The formation energy is relative to orthorhombic S₈, solid Br₂ and O₂ molecules.", "No moments survive from a start with parallel spins.", "The band gap is direct, at the zone-boundary point k = (0, 0.5, −0.5). The valence bands are as high at a point near k = (−0.08, 0.25, 0.37), to within 0.01 eV. The conduction bands are as low at a point near k = (−0.33, 0.5, 0.38), to within 0.01 eV. Here k is in the reciprocal axes of the conventional cell."]}, "run_times": {"relaxation_and_ground_state": ["The learned potential PET-MAD, first guess at the structure, which DFT may not use (21 atoms): 22 s on 4 vCPUs (AMD EPYC).", "r²SCAN+rVV10 single point, 2 runs (21 atoms, spin-polarised): 7 s (30 k-points) and 19 s (40 k-points) on 16 vCPUs.", "r²SCAN+rVV10 relaxation, 4 runs (21 atoms): from 8 s (24 k-points, 2 steps) to 32 s (140 k-points, 2 steps) on 16 vCPUs, summing to 79 s.", "r²SCAN+rVV10 single point with band energies, 3 runs (21 atoms, 40 k-points): from 20 s (bands at 30 k-points) to 27 s (bands at 130 k-points) on 16 vCPUs (Intel Xeon), summing to 72 s.", "Together these used 49 vCPU-minutes."]}}